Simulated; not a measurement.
{"formula": "HfGe", "space_group": "P6_3/mmc", "property": "plasma frequency and Fermi velocity", "method": {"name": "r²SCAN", "program": "The DFT code and BoltzTraP2 26.3.1", "known_error": "In our tests on 28 metals, its plasma frequencies missed the measured ones by 13% in the median and were mostly too high, most of all in the magnets Fe and FeSn, at 1.7 and 2.6 times the measured."}, "notes": ["BoltzTraP2 interpolated the bands from 3400 irreducible k-points. The sums over the Fermi surface are at 300 K, without spin–orbit coupling. The plasma frequency is Drude's, unscreened. All electrons are taken to have one mean free path λ, which isn't calculated. Correlations that make electrons heavier are left out."], "caution": "The crystal's structure or ground state is in some doubt; see the notes after the results.", "structure": {"cell": {"a": 4.014, "c": 5.635}, "sites": [["Hf", "2c", "1/3", "2/3", 0.25], ["Ge", "2a", 0, 0, 0]], "relaxed_in": "r²SCAN", "starting_structure": "a calculated one from the Open Quantum Materials Database"}, "values": {"plasma_frequency_eV": 2.77, "rms_fermi_velocity_1e5_m_per_s": 6.95, "resistivity_times_mean_free_path_1e-16_ohm_m2": 46.2, "lowest_plasma_frequency_eV": 2.52, "highest_plasma_frequency_eV": 3.23, "resistivity_times_mean_free_path_along_best_axis_1e-16_ohm_m2": 36.1, "resistivity_times_mean_free_path_along_worst_axis_1e-16_ohm_m2": 53.7}, "ground_state": {"method": "r²SCAN", "program": "dft", "energy_above_hull_meV_per_atom": 38, "magnetic_order": "none"}, "notes_on_the_results": {"notes": ["The plasma frequency is 2.52 eV in the ab plane and 3.23 along c, with a root mean square of 2.77. On their own k-mesh, these sums have 0.12 states per eV and atom at the Fermi level.", "The resistivity times λ is 53.7 × 10⁻¹⁶ Ω m² in the ab plane and 36.1 along c, with a harmonic mean of 46.2.", "The remaining notes are on the crystal's structure and ground state.", "Another structure of this formula, one built by analogy with a form of ZrGe, in space group Pnma, lies 35 meV per atom below the crystal.", "Spin–orbit coupling takes the ground state's density of states at the Fermi level from 0.12 to 0.09 per eV per atom."]}, "run_times": {"this_property": ["r²SCAN single point with band energies, 7 runs (4 atoms, 700 k-points): from 10 s (bands at 95 k-points) to 18 s (bands at 320 k-points) on 4 vCPUs (AMD EPYC), summing to 1.7 min.", "r²SCAN single point with band energies, 3 runs (4 atoms, 700 k-points): from 10 s (bands at 1,224 k-points) to 12 s (bands at 1,700 k-points) on 16 vCPUs (AMD EPYC), summing to 33 s.", "BoltzTraP2, band interpolation and Boltzmann transport, 4 runs (4 atoms, 7 bands): from 10 s (95 irreducible k-points) to 17 s (1,224 irreducible k-points) on 4 vCPUs (AMD EPYC), summing to 50 s.", "BoltzTraP2, band interpolation and Boltzmann transport (4 atoms, 7 bands, 3,400 irreducible k-points): 95 s on 32 vCPUs (AMD EPYC).", "Together these used 69 vCPU-minutes."]}}